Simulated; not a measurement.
{"formula": "Ba2BiTcO6", "space_group": "I4/m", "property": "refractive index and optical absorption", "method": {"name": "r²SCAN by independent particles, moved to HSE06's gap, without excitons, local fields, phonons or spin–orbit coupling", "program": "dft", "known_error": "We have no test on magnets, and in our tests on 54 other crystals with direct gaps over 1.2 eV, it missed the refractive index measured below the gap by 3% on average."}, "notes": ["Spin–orbit coupling, which is left out, may change the gap and this spectrum.", "The onsets share the error of HSE06's gap. In our one test on a magnet of a 4d or 5d metal HSE06's gap was about 2 eV wider than the measured one, and in 44 magnetic insulators of 3d metals it missed by 0.7 eV on average.", "The remaining notes are on the crystal's structure and ground state.", "r²SCAN can choose the wrong magnetic order, or give one to a crystal that really has none."], "caution": "Some of these results are doubtful; see the notes after them.", "values": {"refractive_index_at_long_wavelengths": 2.55, "electronic_permittivity": 6.5, "refractive_index_at_589_nm": 2.77, "refractive_index_at_589_nm_by_polarisation": {"across c": 2.8, "along c": 2.74}, "birefringence_at_long_wavelengths": 0.151, "birefringence_at_589_nm": 0.065, "abbe_number": null, "onset_of_direct_absorption_at_1_per_μm_eV": 1.45, "onset_above_band_gap_eV": 0.26, "onset_of_direct_absorption_at_10_per_μm_eV": 2.11, "direct_absorption_at_589_nm_per_μm": 9.8, "efficiency_of_an_ideal_solar_cell_0.5_μm_thick_by_direct_absorption_percent": 26.3}, "structure": {"cell": {"a": 5.942, "c": 8.677}, "sites": [["Ba", "4d", 0, 0.5, 0.25], ["Bi", "2a", 0, 0, 0], ["Tc", "2b", 0, 0, 0.5], ["O", "4e", 0, 0, 0.2657], ["O", "8h", 0.2294, 0.3163, 0]], "relaxed_in": "r²SCAN", "starting_structure": "a calculated one, made by putting other elements into a structure from the Materials Project or the Crystallography Open Database and relaxing it with the learned potential PET-OMat"}, "ground_state": {"method": "r²SCAN", "program": "dft", "energy_above_hull_meV_per_atom": 49, "magnetic_order": "antiferromagnetic", "kind_of_order_is_decided_in_this_method": false}, "notes_on_the_results": {"notes": ["Every transition is moved up by 1.02 eV, which makes the least direct gap 1.21 eV, as in HSE06. That is also its band gap, to within 0.02 eV.", "The transition across r²SCAN's least direct gap is forbidden or nearly so: its Kane energy 2|p|²/m is under 0.01 eV. No transition at that point up to 3.0 eV higher has a mean Kane energy of 1 eV.", "Some polarisation reaches 1 per μm at 1.45 eV, and at 2.04 eV all of them do, a spread of 0.60 eV. By axis, it is first reached at 1.45 eV across c and 2.04 eV along c.", "Up to 8 eV, the mean ε₂, smoothed by 0.1 eV, has peaks of 2.4 at 2.2 eV, 2.6 at 3.0 eV and 8.9 at 5.0 eV.", "Light of 589 nm lies above the direct gap, so the index there is the real part of a complex one, which we haven't tested and which can change fast with the wavelength. The mean index doesn't rise from 656 nm to 486, where it is 2.77 and 2.58, so it has no Abbe number.", "Sunlight (AM1.5G) offers 40.1 mA/cm² above the band gap of 1.20 eV, of which a film 500 nm thick on a mirror, with no reflection at its front, absorbs 31.8. With only the radiative loss of a perfect absorber with that gap, a film's efficiency would be 26.3%. That is as uncertain as the absorption near the edge.", "The shift exceeds the gap that it corrects, so the strength of the absorption near the edge is uncertain. Where that absorption is strong, the index is uncertain too, even at long wavelengths. In a magnet one shift for all transitions is crude, and those within an ion's own shell, which colour many such crystals, are missing. With Bi, spin–orbit coupling could lower the edge by anything from almost nothing to about 1.2 eV, and no value from this spectrum is corrected for that. If p, d or f levels of Bi form a band edge, spin–orbit coupling mixes them, which can brighten a weak or forbidden transition, though not one that parity forbids, and can shrink the spread between polarisations.", "HSE06 can hold up moments and open a false gap in a compound of a 4d or 5d metal that is really a metal, as many ruthenates and molybdates are.", "The remaining notes are on the crystal's structure and ground state.", "The crystal's relaxation began in space group P-1 with 10 atoms in the primitive cell, and ended within 0.03 Å of the higher symmetry of space group I4/m.", "Without a U, the gap in r²SCAN of a compound with moments on an open d shell can be several times too narrow."]}, "run_times": {"this_property": ["HSE06 single point with band energies (20 atoms, 24 k-points, bands at 7 k-points, spin-polarised): 80 s on 16 vCPUs (Intel Xeon).", "r²SCAN single point with independent-particle optics (20 atoms, 324 k-points, 180 bands, k·p interpolation between the k-points, spin-polarised): 4.2 min on 16 vCPUs (Intel Xeon).", "r²SCAN single point with independent-particle optics (20 atoms, 324 k-points, 1 k-point for the optics, 54 empty bands, spin-polarised): 4.5 min on 16 vCPUs (Intel Xeon).", "Together these used 2.7 vCPU-hours."]}}